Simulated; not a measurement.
{"formula": "TiS2", "space_group": "P-3m1", "property": "a calculation that gave no result", "of": "the cohesive energy", "method": {"name": "diffusion Monte Carlo on cohesion, starting from the crystal as relaxed in r²SCAN+rVV10", "program": "Quantum ESPRESSO 7.5", "in_general": "Fixed-node diffusion Monte Carlo on LDA's orbitals with ccECP pseudopotentials, extrapolated from two supercells and two time steps, without vibrations or spin–orbit coupling. In our tests this set-up missed twelve simple crystals' measurements without zero-point energy (Goldzak et al., 2022) by 0.05 eV per atom on average and 0.12 at most. r²SCAN's average was 0.06. This set-up missed some compounds of Ti or later groups' metals by up to 0.8. Quantum ESPRESSO gives the crystal's orbitals and size corrections, and QMCPACK its energy. The free atoms are QMCPACK's on PySCF's orbitals, or PySCF's alone for H, Li, Be, Na and Mg. Our own scripts extrapolate the energies."}, "notes": ["Its times may leave out other runs that it had begun."], "structure": {"cell": {"a": 3.411, "c": 5.74}, "sites": [["Ti", "1a", 0, 0, 0], ["S", "2d", "1/3", "2/3", 0.2448]], "relaxed_in": "r²SCAN+rVV10", "starting_structure": "a measured one from the Crystallography Open Database"}, "notes_on_the_results": {"notes": ["The calculation failed on TiS₂ in P-3m1. It has almost no gap in LDA, whose orbitals this tool takes, and the tool is set up only for a clear one."]}, "run_times": {"this_calculation": ["Quantum ESPRESSO, LDA ground states without and with the KZK finite-size correction (3 atoms, 256 k-points, 500 Ry cutoff): 3.1 min on 16 vCPUs (Intel Xeon)."]}}